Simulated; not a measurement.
{"material": "amorphous Mo₅₂Ta₂₆Si₂₂", "nominal_atomic_percent": {"Mo": 52.0, "Si": 22.0, "Ta": 26.0}, "how_its_cells_were_made": "The learned potential PET-MAD-S 1.6 cooled 6 melts of about 100 atoms (starting temperature 2700 to 3100 K) at 30 to 34 K/ps, with its pressure corrected to DFT's, to 45% of their starting temperature, and then to 300 K in a few ps. VASP, in r²SCAN at one k-point, without spin, then relaxed each glass's atoms and volume at 0 K. So fast a quench leaves more disorder than a real glass has, and the composition may really crystallise or unmix.", "cell": "Number 6 of 6. One cell's values scatter about the glass's.", "atoms_in_the_cell": {"Mo": 52, "Si": 22, "Ta": 26}, "structure": {"method": "A learned potential's quench, relaxed in r²SCAN by VASP.", "cubic_cell_side_angstrom": 11.682, "positions_angstrom": {"Mo": [[1.67, 1.04, 6.06], [7.73, 6.42, 2.63], [4.51, 3.7, 3.87], [0.83, 1.43, 11.61], [6.97, 4.03, 3.26], [9.09, 11.57, 5.69], [8.96, 8.88, 1.64], [2.87, 6.24, 8.89], [5.65, 9.7, 8.18], [11.01, 2.03, 7.22], [4.22, 8.81, 0.76], [6.15, 1.57, 4.7], [6.75, 11.37, 1.21], [10.18, 7.4, 8.4], [11.21, 4.51, 5.29], [2.64, 11.36, 0.32], [5.89, 6.44, 5.01], [0.67, 5.72, 0.9], [0.92, 7.41, 5.29], [4.22, 10.49, 10.25], [6.12, 5.08, 9.71], [3.53, 8.3, 6.22], [5.01, 6.32, 2.39], [0.38, 5.77, 9.94], [10.36, 4.62, 7.74], [0.65, 3.33, 2.17], [7.44, 7.58, 9.22], [2.81, 10.86, 7.62], [6.84, 10.69, 3.77], [4.47, 11.07, 5.66], [6.47, 2.62, 7.86], [2.32, 1.4, 9.17], [8.45, 5.49, 4.98], [4.94, 4.03, 0.66], [4.33, 11.38, 2.56], [4.47, 1.34, 11.35], [8.73, 3.04, 9.34], [8.38, 8.62, 4.26], [3.16, 6.16, 4.6], [7.15, 0.32, 9.81], [9.74, 6.14, 0.78], [1.04, 8.61, 7.75], [10.54, 9.23, 5.7], [4.14, 2.07, 6.56], [8.01, 8.15, 6.78], [9.04, 5.54, 10.1], [10.53, 0.63, 9.92], [8.23, 1.73, 3.06], [6.74, 0.01, 6.74], [8.59, 1.63, 0.35], [11.54, 9.38, 3.23], [1.14, 0.45, 2.82]], "Si": [[4.84, 0.66, 8.62], [4.98, 7.73, 10.16], [11.18, 9.6, 9.54], [2.27, 9.9, 2.26], [6.01, 9.03, 5.67], [8.95, 10.87, 11.47], [0.69, 6.15, 7.43], [5.89, 2.0, 1.89], [10.19, 6.77, 6.05], [3.42, 1.21, 4.23], [0.92, 5.47, 3.51], [1.4, 10.89, 9.87], [11.51, 11.36, 4.88], [10.66, 1.55, 1.77], [0.06, 2.97, 9.44], [6.45, 8.76, 2.01], [3.3, 8.71, 8.74], [2.89, 4.81, 2.12], [6.48, 2.66, 10.58], [11.44, 8.06, 1.1], [8.83, 0.96, 7.96], [6.31, 3.97, 5.68]], "Ta": [[11.55, 11.14, 7.5], [1.98, 3.37, 4.65], [9.65, 11.21, 2.95], [9.75, 4.08, 2.76], [10.5, 6.91, 3.35], [2.04, 3.77, 11.12], [1.78, 8.43, 11.06], [11.48, 10.57, 0.51], [9.53, 8.25, 10.85], [4.12, 4.76, 6.78], [5.33, 7.09, 7.63], [3.49, 6.16, 11.57], [6.89, 6.81, 0.13], [2.17, 7.41, 2.42], [8.71, 10.09, 8.62], [2.01, 10.01, 4.91], [6.8, 9.51, 11.0], [4.17, 3.33, 9.32], [8.56, 2.71, 5.92], [7.68, 5.32, 7.51], [7.72, 4.11, 0.6], [3.06, 2.2, 1.87], [4.43, 8.82, 3.62], [1.67, 3.76, 7.6], [10.85, 2.01, 4.35], [10.57, 3.53, 11.61]]}}, "density": {"method": "The volume that VASP's r²SCAN gave after the learned potential's quench.", "known_error": "Against 31 measured amorphous metals it was 3% high on average, and its root-mean-square error in a change was 9%.", "g_per_cm3": 10.7}, "resistivity": {"method": "Calculated by the Kubo–Greenwood formula, in r²SCAN without spin, by our plane-wave PAW DFT code, at 500 eV on a shifted 3×3×3 mesh. The formula's delta function is broadened to a half-width of 0.1 eV at 1/e of its height. The conductivity is averaged over the axes. The structure is VASP's relaxed one, with no thermal motion, so the temperature enters only by the Fermi function. Spin–orbit coupling, localisation beyond the cell, and a real sample's impurities, voids and surfaces are left out.", "known_error": "It narrowly missed our bar on 93 measured amorphous metals with under 40% of Mn, Fe and Co. It was about 10% low on average, and the root-mean-square error of the logarithm was 26% (32% among films), against 53% for one constant. By a split made afterwards, the 71 that are based on transition metals give 21% against 28%, with 83% of clearly different pairs in the right order, where our bar is 85%. All ten that measure over 300 µΩ cm came out at 0.4 to 0.7 of that. Only one of the 93 held nitrogen, and none was a boride or phosphide of an early transition metal.", "cautions": ["Some of these results are doubtful; see the notes after them."], "at_300_k_microohm_cm": 167.0, "at_other_broadenings_microohm_cm": {"0.05 eV": 173.0, "0.2 eV": 157.0, "0.4 eV": 151.0}, "notes_on_the_results": {"cautions": ["In this cell, the program found no broadening at which the conductivity is level at 300 K.", "Among the checked alloys that were calculated at 100 to 200 µΩ cm, one constant did as well as this method (22%), so a small difference from another such alloy may not be real."]}}, "density_of_states": {"method": "Our sums over the same levels, in r²SCAN without spin, by our plane-wave PAW DFT code, each broadened by exp(−x²/s²) with s = 0.15 eV, and counting both spins.", "known_error": "It wasn't checked against measurements. A measured Sommerfeld coefficient is larger than the bare one, by the electrons' coupling to vibrations and spins.", "at_the_fermi_level_per_ev_and_atom": 0.65}, "run_times": ["r²SCAN ground state and Kubo–Greenwood sums in our DFT code (100 atoms): 289 s on 16 vCPUs (AMD EPYC)."]}